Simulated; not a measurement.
{"title": "A matched pair for the selective deposition of Al₂O₃: Al(iBu)₃, with aniline as the inhibitor, on Cu(111) and on SiO₂", "precursor": "Al(iBu)₃ [triisobutylaluminium]", "inhibitor": "aniline", "co-reactant": "H₂O [water]", "series": ["Selective deposition: Al(iBu)₃ [triisobutylaluminium], after aniline, on two surfaces. The first is each member in turn, and the second is amorphous SiO₂ with 4.1 OH per nm²", "Selective deposition: each precursor, after aniline, on two surfaces. The first is bare Cu(111), and the second is amorphous SiO₂ with 4.1 OH per nm²"], "method": "Plane-wave PAW DFT, on periodic slabs. Learned potentials quenched any glass and proposed the poses and paths, and r²SCAN+rVV10 refined the lowest, so it gives the structures, bond lengths and charges. The other functionals' energies are single points on those structures, with hybrids only where the slab has a gap. A lower pose or path may exist, and only a few sorts of first reaction were searched. On a layer those were up to three sorts at what is left of the surface, and one attack on the inhibitor.", "known_errors": "Such calculations failed our test of whether they predict a measured selectivity. A kinetic rule, which we fixed beforehand, turned their energies into a call of growth on one surface, on the other, or with no selectivity. It was right for 22 of 50 published cases (44%), where always saying “no selectivity” is right for 25. Of the 25 selective cases it got 6 and had 3 backwards, and it called 9 of the other 25 selective. Where all the functionals agreed it was right for 19 of 38. On 24 further cases it got 11, as does that same guess. This tests the slabs, the energies and that rule together, and says nothing of any one energy's accuracy. The simpler comparisons of rates that are given here weren't tested themselves, and neither they nor the methods' agreement should be read as a forecast of whether or where a film grows. Each surface is one small, ideal patch, which is taken to stay as it is. A rate is that of the most reactive site that was found, however scarce, so a face with few such sites can seem as reactive as one with many. Steps, grain boundaries, dirt, later reactions, the precursor's decomposition in the gas and the growth of nuclei are left out, so a ratio of first steps' rates isn't a film's selectivity. This method's transition states missed our check against measurements: r²SCAN+rVV10 put 18 of 19, mostly of small molecules on silicon and metals, lower against the gas than experiments do, and was off by 0.38 eV on average (76% of their mean size, or 3.7 decades in a rate at 250 °C), and rev-vdW-DF2 by 0.30 eV (59%). A second check judged r²SCAN+rVV10's mean errors by pass marks that we fixed beforehand. Its measurements are mostly of small molecules, and its desorptions mostly of weakly bound ones, near 200 K. The 55 free-energy barriers to desorption from metals were 22% off, mostly too high, which passes, but is no better than guessing one value for all (rev-vdW-DF2 was 30% off, mostly too low, and misses). Without Au and Ag r²SCAN+rVV10's error is 32%, which would miss. The 31 on bare oxides and graphite were 18% off, which passes (rev-vdW-DF2 was 29% off, and misses). The 20 prefactors of desorption were 1.5 decades off, mostly too high, which only just passes, but is no better than guessing one value for all. The 16 free-energy barriers to a first reaction on metals were 26% off, mostly too low, which misses (rev-vdW-DF2 was 26% off, mostly too low, and misses). The 14 free-energy barriers to a layer's decomposition on metals were 51% off, mostly too high, which misses, and is no better than guessing one value for all (rev-vdW-DF2 was 50% off, and misses). The worst was four times too high, in a perfect layer that left its fragments no free site, and 3 more layers gave no value. The 10 chances that a precursor reacts at a collision were 4.2 decades off, too high in 8, which misses, and is no better than guessing one value for all (rev-vdW-DF2 was 4.0 decades off, too high in 8, and misses). About half of those references are our estimates from the dose that saturates a face, whereas the calculation is for its best site. The 12 chances that H₂ or CH₄ reacts at a collision with a metal were 1.6 decades off, too high in 12, which passes (rev-vdW-DF2 was 1.0 decades off, too high in 10, and passes). The 43 full layers' densities were 27% off, which misses. On metals the outcome was right for 42 of 43 molecules that react on heating, and 18 of 27 that leave whole, which misses. Another 5 of its slowest cases hadn't ended. No rate was checked for a precursor of Mo, Ru or Hf, on a native oxide, or for any precursor on a layer. The SiO₂ slab isn't in its lowest form. The values here count from the slab as it was prepared, unless they say otherwise.", "definitions": "Energies are electronic ones, in eV, with no zero-point term. A binding energy, a top and a reaction energy count from the surface and the molecule apart, and are negative where they lie lower. A reaction's top is its highest saddle, or what stands in for one, and its products may lie higher still. Its barrier is that top above the whole molecule's bound state, as it's given. No barrier was searched between that state and the gas or a path's start, so the desorption barrier is taken as the binding's size. A reaction's values are those of the site where its path was followed, and its product may lie lower at another. A table of the fastest reaction's rates takes each method's own fastest at each temperature. But on a layer each reaction's way in from the gas was followed too, and gives the top where it's the harder step. A layer's loss counts from the intact layer, with any co-reactant apart. It's that of one of the better-held molecules, so a weaker one may go sooner, and the last ones later. A method that has no value for it is given r²SCAN+rVV10's in the fates. Those and the uptakes are a freshly dosed layer's, before any co-reactant. A star marks what is bound to the surface, and ·H a molecule or ligand that has taken up a hydrogen.", "rates": {"about": "Rates are by transition-state theory, from each named method's energies on r²SCAN+rVV10's structures, with a value for each temperature. The spread is the range of the methods' logarithms. rev-vdW-DF2 and optB88-vdW are close kin, so their agreement shows little. Gases are ideal, with their translation, rigid rotation, symmetry number and spin. Calculated vibrations are r²SCAN+rVV10's harmonic ones, of the whole molecule and of the surface's light atoms that it engages. A small imaginary one counts as real, and any under 50 cm⁻¹ is raised to that. Estimated vibrations come from a rule of ours, which turns a gas's rigid motions into soft vibrations and is fitted to calculated ones, so their prefactors are only typical ones. On 919 calculated states, most of them outside that fit, it misses the free energy's thermal part by 12% on average (about 13-fold in a rate at 280 °C), and by far more with bulky ligands, so it's shifted to match a like calculated state where there is one. For a bulky precursor that is bonded or reacting on an insulator's layer, that shift instead comes from fits of ours to how tightly its structure is held, made on about 4,000 calculated states. With each face left out in turn, they miss those states' thermal part by 5% on average (about threefold in a rate at 250 °C). They're less sure in the most crowded states, and at a top that is no saddle. On a conductor's layer the same fits are used, and are less sure, since they were made on insulators. They're corrected there by half of their mean miss on the clean face, for that precursor or else for others. Every site is taken to cover 0.2 nm², to match the calculated one, to ignore its neighbours and to trap each molecule that strikes it while it's empty. Desorption follows from that by detailed balance. “At once” marks a constant over kT/h, about 10¹³ s⁻¹, where this theory fails and no spread is given. A reaction's rate is how fast an unreacted site is converted for good, if that were its only reaction. A product can fall back until its by-product leaves, or until a further step uses it up, which is assumed to take a second. Only the time that a site spends unreacted is counted, so a rate can exceed that step's. A layer's group that leaves as a molecule counts as lost only once it's in the gas. An H atom that splits off an arriving molecule on a metal is assumed not to return. The rate includes the wait for a molecule, so it can't exceed the collisions, and methods that all reach that limit may still differ on the barrier. Tunnelling, other conformers and a weakly bound molecule's free gliding are left out, so the spread isn't the whole error. These are single steps on an ideal face, and not rates of growth.", "celsius": [150, 250, 350], "pressures_Pa": {"precursor": 10, "inhibitor": 100, "co-reactant": 100}}, "surfaces": {"Cu(111)": {"is": "bare Cu(111)", "work_function_eV": {"r²SCAN+rVV10": 4.94}}, "SiO₂": {"is": "amorphous SiO₂ with 4.1 OH per nm²", "note": "This is one patch of 1.5 nm² of one glass, whose sites differ from each other and from other patches'. It has strained small rings, and hollows about 5 Å deep.", "slab's_band_edges_from_the_vacuum_eV": {"r²SCAN+rVV10": {"highest_filled": -8.15, "lowest_empty": -1.93}, "HSE06-D3(BJ)": {"highest_filled": -9.09, "lowest_empty": -1.75}}}}, "precursor_on_the_clean_surfaces": {"Cu(111)": {"cell": "1.48 nm², 108 atoms before the gas, 3×3 k-points and 510 eV", "whole_molecule": {"held_by": "3 bonds between its Al and the face's Cu", "shortest_distances_Å": {"its Al to the face's Cu": 2.73}, "its_most_stretched_bond": "Al–C, by 3%", "bader_charge_of_the_bound_molecule_e": 0.01, "binding_energy_eV": {"r²SCAN+rVV10": -1.83, "rev-vdW-DF2": -1.35, "optB88-vdW": -1.56, "spread": "0.48 eV (26%)"}, "vibrations": "calculated", "desorption": {"log10_prefactor_per_second_at_250_C": 18.6, "log10_rate_constant_per_second": {"r²SCAN+rVV10": [-3.7, 0.6, 3.5], "rev-vdW-DF2": [2.1, 5.3, 7.4], "optB88-vdW": [-0.4, 3.2, 5.7], "spread": [5.8, 4.7, 3.9]}}}, "fastest_reaction_by_r²SCAN+rVV10_at_250_C": {"equation": "Al(iBu)₃ → AlC₈H₁₈* + C₄H₈* + H*, in which further bonds part too", "doubts": ["Some of these results are doubtful; see the notes after them."], "sort": "scission of one of its C–H bonds", "lengths_at_its_top_Å": {"C–H, parting": 1.76}, "bader_charge_of_the_gas's_atoms_at_its_end_e": 0.2, "barrier_eV": {"r²SCAN+rVV10": 0.9, "rev-vdW-DF2": 0.9, "optB88-vdW": 0.95, "spread": "0.05 eV (6%)"}, "top_eV": {"rev-vdW-DF2": -0.46, "optB88-vdW": -0.61}, "vibrations": "calculated", "log10_prefactor_per_second_at_250_C": 12.4, "notes_on_the_results": {"doubts": ["By r²SCAN+rVV10 at 250 °C its H could return within a second, so its rate holds only if that H is carried off.", "Another proposed path, which might be lower, came to nothing in DFT.", "Bonds other than its own changed too, and the energies include that.", "Its reaction energy is that of a lower form of the product, to which no way was calculated."]}}, "log10_rate_of_the_fastest_reaction_per_site_per_second": {"r²SCAN+rVV10": [3.0, 4.1, 4.2], "rev-vdW-DF2": [3.1, 3.7, 2.9], "optB88-vdW": [2.5, 4.0, 3.9], "spread": [0.6, 0.4, 1.3]}, "other_reactions": [{"equation": "Al(iBu)₃ → Al(iBu)₂* + iBu*", "notes_on_the_results": {"doubts": ["At 250 °C its product mostly falls back."]}}]}, "SiO₂": {"cell": "1.45 nm², 101 atoms before the gas, 1×1 k-points and 540 eV", "whole_molecule": {"held_by": "1 bond between its Al and the face's O", "shortest_distances_Å": {"its Al to the face's O": 1.99}, "bader_charge_of_the_bound_molecule_e": 0.05, "binding_energy_eV": {"r²SCAN+rVV10": -1.5, "rev-vdW-DF2": -1.31, "optB88-vdW": -1.67, "HSE06-D3(BJ)": -1.55, "ωB97M-V": -1.51, "spread": "0.36 eV (24%)"}, "vibrations": "calculated", "desorption": {"log10_prefactor_per_second_at_250_C": 19.5, "log10_rate_constant_per_second": {"r²SCAN+rVV10": [2.7, 5.9, 8.1], "rev-vdW-DF2": [4.9, 7.7, 9.6], "optB88-vdW": [0.6, 4.2, 6.7], "HSE06-D3(BJ)": [2.0, 5.4, 7.6], "ωB97M-V": [2.5, 5.8, 7.9], "spread": [4.3, 3.5, 2.9]}}}, "fastest_reaction_by_r²SCAN+rVV10_at_250_C": {"equation": "O–H* + Al(iBu)₃ → O–Al(iBu)₂* + isobutane", "sort": "exchange of its iBu with the face's O–H", "lengths_at_its_top_Å": {"O–H, parting": 1.12, "Al–C, parting": 2.11, "H–C, forming": 1.51, "Al–O, forming": 1.93}, "barrier_eV": {"r²SCAN+rVV10": 0.38, "rev-vdW-DF2": 0.38, "optB88-vdW": 0.44, "HSE06-D3(BJ)": 0.45, "ωB97M-V": 0.57, "spread": "0.19 eV (50%)"}, "top_eV": {"r²SCAN+rVV10": -1.11, "optB88-vdW": -1.23, "HSE06-D3(BJ)": -1.1, "ωB97M-V": -0.94}, "reaction_energy_with_the_by_product_in_the_gas_eV": {"r²SCAN+rVV10": -2.65, "rev-vdW-DF2": -2.52, "optB88-vdW": -2.78, "HSE06-D3(BJ)": -2.7, "ωB97M-V": -2.64, "spread": "0.26 eV (10%)"}, "the_same_with_the_product_settled_to_a_lower_form_which_the_rates_do_not_use_eV": {"r²SCAN+rVV10": -2.78, "rev-vdW-DF2": -2.63, "optB88-vdW": -2.92, "HSE06-D3(BJ)": -2.82, "ωB97M-V": -2.76, "spread": "0.29 eV (10%)"}, "desorption_barrier_of_the_by_product_eV": {"r²SCAN+rVV10": 0.32, "rev-vdW-DF2": 0.31, "optB88-vdW": 0.43, "HSE06-D3(BJ)": 0.36, "ωB97M-V": 0.34, "spread": "0.12 eV (38%)"}, "vibrations": "calculated", "log10_prefactor_per_second_at_250_C": 11.7}, "log10_rate_of_the_fastest_reaction_per_site_per_second": {"r²SCAN+rVV10": [4.3, 4.2, 4.2], "rev-vdW-DF2": [4.3, 4.2, 3.8], "optB88-vdW": [4.3, 4.2, 4.2], "HSE06-D3(BJ)": [4.3, 4.2, 4.2], "ωB97M-V": [4.3, 4.2, 3.9], "spread": [0.0, 0.0, 0.4]}, "other_reactions": [{"equation": "Al(iBu)₃ → AlC₈H₁₈* + C₄H₉*", "doubts": ["Some of these results are doubtful; see the notes after them."], "notes_on_the_results": {"doubts": ["Its reaction energy is that of a lower form of the product, to which no way was calculated."]}}]}}, "inhibitor_on_the_clean_surfaces": {"Cu(111)": {"cell": "0.88 nm², 64 atoms before the gas, 4×4 k-points and 510 eV", "whole_molecule": {"held_by": "1 bond between its N and the face's Cu", "shortest_distances_Å": {"its N to the face's Cu": 2.21}, "bader_charge_of_the_bound_molecule_e": 0.06, "binding_energy_eV": {"r²SCAN+rVV10": -1.18, "rev-vdW-DF2": -0.86, "optB88-vdW": -0.96, "spread": "0.32 eV (27%)"}, "vibrations": "calculated", "desorption": {"log10_prefactor_per_second_at_250_C": 17.2, "log10_rate_constant_per_second": {"r²SCAN+rVV10": [4.3, 6.8, 8.4], "rev-vdW-DF2": [8.1, 9.8, 11.0], "optB88-vdW": [6.9, 8.9, 10.2], "spread": [3.8, 3.0, 2.6]}}}, "fastest_reaction_by_r²SCAN+rVV10_at_250_C": {"equation": "aniline → NHPh* + H*, by N–H scission", "doubts": ["Some of these results are doubtful; see the notes after them."], "sort": "scission of its N–H bond", "lengths_at_its_top_Å": {"N–H, parting": 1.62}, "bader_charge_of_the_gas's_atoms_at_its_end_e": -0.78, "barrier_eV": {"r²SCAN+rVV10": 1.25, "rev-vdW-DF2": 1.4, "optB88-vdW": 1.56, "spread": "0.31 eV (25%)"}, "reaction_energy_eV": {"r²SCAN+rVV10": -0.78, "rev-vdW-DF2": -0.26, "optB88-vdW": -0.29, "spread": "0.52 eV (67%)"}, "vibrations": "calculated", "log10_prefactor_per_second_at_250_C": 12.5, "notes_on_the_results": {"doubts": ["By r²SCAN+rVV10 at 250 °C its H could return within a second, so its rate holds only if that H is carried off.", "Its reaction energy is that of a lower form of the product, to which no way was calculated."]}}, "log10_rate_of_the_fastest_reaction_per_site_per_second": {"r²SCAN+rVV10": [0.6, 1.4, 1.3], "rev-vdW-DF2": [-3.9, -3.1, -2.5], "optB88-vdW": [-4.7, -3.7, -3.0], "spread": [5.3, 5.1, 4.3]}, "other_reactions": [{"equation": "aniline → C₆H₆N* + H*, by C–H scission", "r²SCAN+rVV10": {"reaction_energy_eV": -0.48}}]}, "SiO₂": {"cell": "1.45 nm², 101 atoms before the gas, 1×1 k-points and 540 eV", "whole_molecule": {"held_by": "1 hydrogen bond between its N and the face's H", "shortest_distances_Å": {"its N to the face's H": 1.73}, "bader_charge_of_the_bound_molecule_e": 0.11, "binding_energy_eV": {"r²SCAN+rVV10": -1.13, "rev-vdW-DF2": -1.03, "optB88-vdW": -1.3, "HSE06-D3(BJ)": -1.16, "ωB97M-V": -1.17, "spread": "0.27 eV (24%)"}, "vibrations": "calculated", "desorption": {"log10_prefactor_per_second_at_250_C": 17.4, "log10_rate_constant_per_second": {"r²SCAN+rVV10": [5.1, 7.5, 9.0], "rev-vdW-DF2": [6.3, 8.5, 9.9], "optB88-vdW": [3.1, 5.8, 7.7], "HSE06-D3(BJ)": [4.7, 7.2, 8.8], "ωB97M-V": [4.7, 7.1, 8.7], "spread": [3.2, 2.7, 2.2]}}}, "fastest_reaction_by_r²SCAN+rVV10_at_250_C": {"equation": "OH* + aniline → NHPh* + H₂O", "doubts": ["Some of these results are doubtful; see the notes after them."], "sort": "condensation of its N–H with the face's O–H group", "lengths_at_its_top_Å": {"N–H, parting": 1.34, "O–H, parting": 1.34, "Si–N, forming": 1.85, "H–O, forming": 1.18}, "barrier_eV": {"r²SCAN+rVV10": 1.66, "rev-vdW-DF2": 1.54, "optB88-vdW": 1.68, "HSE06-D3(BJ)": 1.67, "ωB97M-V": 1.8, "spread": "0.26 eV (16%)"}, "desorption_barrier_of_the_by_product_eV": {"r²SCAN+rVV10": 0.5, "rev-vdW-DF2": 0.38, "optB88-vdW": 0.46, "HSE06-D3(BJ)": 0.39, "ωB97M-V": 0.47, "spread": "0.12 eV (24%)"}, "vibrations": "calculated", "log10_prefactor_per_second_at_250_C": 11.8, "notes_on_the_results": {"doubts": ["An approximate top stands in for its transition state, so its rate is rough.", "Its top is a saddle that a separate search of ours found, and wasn't converged again here."]}}, "log10_rate_of_the_fastest_reaction_per_site_per_second": {"r²SCAN+rVV10": [-6.4, -4.9, -4.1], "rev-vdW-DF2": [-5.8, -4.7, -4.0], "optB88-vdW": [-6.5, -3.6, -3.0], "HSE06-D3(BJ)": [-6.5, -4.7, -4.0], "ωB97M-V": [-8.1, -5.9, -5.0], "spread": [2.3, 2.3, 2.0]}, "other_reactions": [{"equation": "aniline → NHPh* + H*, by N–H scission, opening one of the face's Si–O bonds", "r²SCAN+rVV10": {"reaction_energy_eV": -0.46}, "notes_on_the_results": {"doubts": ["At 250 °C its product mostly falls back."]}}]}}, "inhibitor_layers": {"Cu(111)": {"form": "a layer of C₆H₆N from aniline, held by N–Cu bonds (aniline → C₆H₆N* + ½ H₂)", "height_Å": 6.4, "bonds_to_the_face": {"N–Cu": {"for_each_molecule": 2.0, "mean_Å": 2.04}}, "share_of_the_face_hidden_from_above": 1.0, "widest_opening_from_above_Å": 0.1, "widest_opening_with_one_missing_Å": 1.8, "energy_of_adding_the_first_eV": {"r²SCAN+rVV10": -0.46, "rev-vdW-DF2": -0.1, "optB88-vdW": -0.18, "spread": "0.36 eV (78%)"}, "loss_by_H₂O": {"equation": "C₆H₆N* + H₂O → aniline + OH*", "doubts": ["Some of these results are doubtful; see the notes after them."], "top_eV": {"r²SCAN+rVV10": 0.11, "rev-vdW-DF2": 0.24, "optB88-vdW": 0.2, "spread": "0.13 eV (118%)"}, "reaction_energy_with_the_by_product_in_the_gas_eV": {"r²SCAN+rVV10": 0.24, "rev-vdW-DF2": 0.18, "optB88-vdW": 0.34, "spread": "0.16 eV (67%)"}, "the_same_with_the_product_settled_to_a_lower_form_which_the_rates_do_not_use_eV": {"r²SCAN+rVV10": 0.1, "rev-vdW-DF2": 0.03, "optB88-vdW": 0.17, "spread": "0.14 eV (140%)"}, "vibrations": "calculated", "log10_rate_per_molecule_per_second": {"r²SCAN+rVV10": [0.7, 0.9, 1.0], "rev-vdW-DF2": [-0.9, -0.4, 0.0], "optB88-vdW": [-0.5, 0.0, 0.3], "spread": [1.6, 1.3, 1.0]}, "notes_on_the_results": {"doubts": ["The layer is crowded, in that its weakest molecule gains 0.6 eV less than a lone one in r²SCAN+rVV10. Any one molecule's loss can relieve that, so a fast loss may only thin the layer."]}}, "notes_on_the_results": {"doubts": ["At 200 °C, with the inhibitor at 100 Pa and what it gives off at 0.1 Pa, this layer's free energy is about 1.2 eV a cell above that of the clean face, by r²SCAN+rVV10 and a lone molecule's thermal terms. So it would fill only with more of the inhibitor, or less of that gas."]}}, "SiO₂": {"form": "a layer of C₆H₆N from aniline, held by N–Si bonds, in place of some of the face's OH (aniline + OH* → C₆H₆N* + H₂O)", "molecules_in_the_cell": 5, "molecules_per_nm2": 3.4, "height_Å": 3.9, "bonds_to_the_face": {"N–Si": {"mean_Å": 1.7}}, "hydrogen_bonds": {"the face's O–H to its N": {"for_each_molecule": 0.2, "mean_Å": 1.78}, "its N–H to the face's O": {"for_each_molecule": 0.2, "mean_Å": 2.17}}, "share_of_the_face_hidden_from_above": 0.81, "widest_opening_from_above_Å": 3.2, "widest_opening_with_one_missing_Å": 4.3, "energy_of_adding_the_first_eV": {"r²SCAN+rVV10": 0.11, "rev-vdW-DF2": 0.12, "optB88-vdW": -0.07, "HSE06-D3(BJ)": -0.05, "ωB97M-V": 0.0, "spread": "0.19 eV (173%)"}, "notes_on_the_results": {"doubts": ["By r²SCAN+rVV10 this form wouldn't be taken up in 100 s at 100 Pa and then stay for a second, between 100 and 300 °C, so the layer may not form.", "At 200 °C, with the inhibitor at 100 Pa and what it gives off at 0.1 Pa, this layer's free energy is about 0.4 eV a cell above that of a layer of 1 molecule, by r²SCAN+rVV10 and a lone molecule's thermal terms. So it would fill only with more of the inhibitor, or less of that gas."]}}}, "precursor_on_a_full_layer": {"Cu(111)": {"note": "These take the layer as given, though r²SCAN+rVV10 doesn't show it to stay at 350 °C.", "cell": "1.48 nm², with 212 atoms in the slab and its layer, 2×2 k-points and a cutoff of 510 eV", "not_searched": ["The products of scission of its Al–iBu bond didn't keep their bonds as DFT relaxed them."], "whole_molecule": {"held_by": "no bond or hydrogen bond, going by distances", "shortest_distances_Å": {"its Al to an inhibitor's H": 2.86}, "height_of_its_Al_above_the_undisturbed_layer's_highest_heavy_atom_Å": 3.1, "bader_charge_of_the_bound_molecule_e": 0.0, "binding_energy_eV": {"r²SCAN+rVV10": -0.67, "rev-vdW-DF2": -0.63, "optB88-vdW": -0.94, "spread": "0.31 eV (46%)"}, "vibrations": "estimated", "desorption": {"log10_rate_constant_per_second": {"r²SCAN+rVV10": [12.7, "at once", "at once"], "rev-vdW-DF2": ["at once", "at once", "at once"], "optB88-vdW": [9.5, 11.4, 12.7]}}}, "fastest_reaction_by_r²SCAN+rVV10_at_250_C": {"equation": "Al(iBu)₃ → C₁₂H₂₆Al* + H*, by C–H scission", "doubts": ["Some of these results are doubtful; see the notes after them."], "sort": "scission of one of its C–H bonds", "lengths_at_its_top_Å": {"C–H, parting": 1.59}, "vibrations": "estimated", "log10_prefactor_per_second_at_250_C": 12.5, "notes_on_the_results": {"doubts": ["By r²SCAN+rVV10 at 250 °C its H could return within a second, so its rate holds only if that H is carried off.", "Its saddle wasn't followed down to the reactants and the products.", "The search drew one of the face's own Cu atoms 5.5 Å up, and the energies include that. No barrier to that was calculated.", "The search drew one of the face's own Cu atoms 5.4 Å up in the products, and the energies include that. No barrier to that was calculated.", "Other bonds changed too, or an inhibitor was pushed up, and the energies include that."]}}, "log10_rate_of_the_fastest_reaction_per_site_per_second": {"r²SCAN+rVV10": [-21.1, -17.7, -15.3], "rev-vdW-DF2": [-19.7, -16.5, -14.3], "optB88-vdW": [-14.9, -12.6, -11.1], "spread": [6.2, 5.1, 4.2]}}, "SiO₂": "It wasn't calculated, since this layer isn't shown to stay at any of these temperatures, by any of the methods."}, "precursor_on_a_layer_with_one_molecule_missing": {"Cu(111)": {"note": "These take the layer as given, though r²SCAN+rVV10 doesn't show it to stay at 350 °C.", "cell": "1.48 nm², with 199 atoms in the slab and its layer, 2×2 k-points and a cutoff of 510 eV", "whole_molecule": {"held_by": "no bond or hydrogen bond, going by distances", "shortest_distances_Å": {"its Al to an inhibitor's H": 2.66}, "height_of_its_Al_above_the_undisturbed_layer's_highest_heavy_atom_Å": 3.3, "bader_charge_of_the_bound_molecule_e": -0.01, "binding_energy_eV": {"r²SCAN+rVV10": -0.66, "rev-vdW-DF2": -0.62, "optB88-vdW": -0.96, "spread": "0.34 eV (52%)"}, "vibrations": "estimated", "desorption": {"log10_rate_constant_per_second": {"r²SCAN+rVV10": [12.9, "at once", "at once"], "rev-vdW-DF2": ["at once", "at once", "at once"], "optB88-vdW": [9.3, 11.3, 12.6]}}}, "fastest_reaction_by_r²SCAN+rVV10_at_250_C": {"equation": "Al(iBu)₃ → C₁₂H₂₆Al* + H*, by C–H scission", "doubts": ["Some of these results are doubtful; see the notes after them."], "sort": "scission of one of its C–H bonds", "lengths_at_its_top_Å": {"C–H, parting": 1.83}, "barrier_eV": {"r²SCAN+rVV10": 1.6, "rev-vdW-DF2": 1.88, "optB88-vdW": 1.91, "spread": "0.31 eV (19%)"}, "reaction_energy_eV": {"r²SCAN+rVV10": 0.39, "rev-vdW-DF2": 0.84, "optB88-vdW": 0.55, "spread": "0.45 eV (115%)"}, "vibrations": "estimated", "log10_prefactor_per_second_at_250_C": 10.7, "notes_on_the_results": {"doubts": ["By r²SCAN+rVV10 at 250 °C its H could return within a second, so its rate holds only if that H is carried off."]}}, "log10_rate_of_the_fastest_reaction_per_site_per_second": {"r²SCAN+rVV10": [-15.0, -13.0, -11.7], "rev-vdW-DF2": [-18.7, -16.1, -14.2], "optB88-vdW": [-15.1, -13.1, -11.8], "spread": [3.7, 3.1, 2.5]}}, "SiO₂": "It wasn't calculated, since this layer isn't shown to stay at any of these temperatures, by any of the methods."}, "comparison": {"about": "These are calculated steps on ideal slabs, and no forecast of whether or where a film grows, even where the methods agree. A rule that we built on such steps called 22 of 50 published cases of selective deposition rightly (44%), where always saying “no selectivity” gets 25. What follows comes from the same states as the rates above. The precursor's uptake is how often an empty site gains it for at least a second. Where the bound molecule stays that long, every collision is assumed to count, less any that a calculated saddle before that state turns back. Otherwise it's the collisions times the chance of its likeliest reaction that leaves its central atom there. It has a range where a product can fall back or carry that atom off, or where the whole molecule, if it ignored its neighbours, would fill most sites but leaves within a second, as the further step that uses that state up takes a second or no time. Where r²SCAN+rVV10 has a by-product leave within that second, its calculated exit is the further step, and gives no range. By our own criterion the inhibitor stays where a lone molecule takes the layer's form within 100 s at 100 Pa, and then can't return to the gas within a second. A form that loses an H to a metal, or an acidic one to a bare metallic nitride's N or a metal's adsorbed O (whose hop to the metal is assumed), stays instead unless it's over 0.2 eV uphill in free energy, with that H adsorbed or gone as H₂ at 0.1 Pa, and always where we lack the H's energy. The layer is then taken to be complete, unless heat removes one of its molecules, or takes one over the top of a scission on a metal (other than a β hydrogen's), within a second, which may only thin it, and the precursor then has no rate. Nor has it where a form that wouldn't last crosses such a top, or loses one of two fragments other than H, sooner than it returns to the gas. Otherwise, where no form stays the surface is taken to be clean, though a few molecules may still break there, and where only another form does, whose layer wasn't calculated, the precursor has no rate. A layer is full by our own cut-off on what a further molecule gains, and a missing molecule's site is as it was before the inhibitor came. Further bonds, cross-links and reactions of a molecule's leftover ligands are left out, and only a few sorts of loss were searched. A form that has given off a by-product is assumed not to return, though on a hydroxylated oxide it might, by taking a neighbouring OH's proton.", "the_inhibitor's_fate": {"Cu(111)": {"note": "These leave out its decomposition, which has no calculated rate.", "r²SCAN+rVV10": ["stays but may not fill its layer", "stays only if its by-product can't return", "doesn't stay"], "rev-vdW-DF2": ["doesn't stay", "doesn't stay", "doesn't stay"], "optB88-vdW": ["doesn't stay", "doesn't stay", "doesn't stay"]}, "SiO₂": {"r²SCAN+rVV10": ["reacts too slowly to stay", "reacts too slowly to stay", "reacts too slowly to stay"], "rev-vdW-DF2": ["reacts too slowly to stay", "reacts too slowly to stay", "reacts too slowly to stay"], "optB88-vdW": ["reacts too slowly to stay", "reacts too slowly to stay", "reacts too slowly to stay"], "HSE06-D3(BJ)": ["reacts too slowly to stay", "reacts too slowly to stay", "reacts too slowly to stay"], "ωB97M-V": ["reacts too slowly to stay", "reacts too slowly to stay", "reacts too slowly to stay"]}}, "log10_of_the_precursor's_uptake_on_Cu(111)_over_that_on_SiO₂": {"without the inhibitor": {"r²SCAN+rVV10": [0.0, 0.0, 0.0], "rev-vdW-DF2": [0.0, -0.5, "-0.9 to 0.4"], "optB88-vdW": [0.0, 0.0, -0.3], "spread": [0.0, 0.5]}}, "at_250_C": {"the inhibitor": "By r²SCAN+rVV10, on Cu(111) the inhibitor stays only if its by-product can't return, and on SiO₂ it reacts too slowly to stay. On Cu(111) the layer's form lasts only if the H that it loses is carried off. On Cu(111) H₂O removes a better-held molecule of the layer in about 10^-1 s (C₆H₆N* + H₂O → aniline + OH*, +0.2 eV), which may only thin it, as it's crowded. What that leaves can differ from the calculated gap. On Cu(111) the full layer's free energy is about 1.7 eV a cell above that of the clean face, with its by-product at 0.1 Pa, so it may not fill. On Cu(111) no rate is given for the layer's loss by heat. On SiO₂ the inhibitor would react in about 10^4.9 s, so a longer dose or a slightly lower barrier would leave some of it. On SiO₂ the inhibitor's own barrier is rough, as its top is no saddle. By rev-vdW-DF2 and optB88-vdW, on Cu(111) it doesn't stay.", "without the inhibitor": "By r²SCAN+rVV10, on Cu(111) the precursor is taken up by reacting (Al(iBu)₃ → AlC₈H₁₈* + C₄H₈* + H*, in which further bonds part too), at about 10^4 s⁻¹. On Cu(111) that holds only if the H that it loses doesn't return. On SiO₂ the precursor is taken up by reacting (O–H* + Al(iBu)₃ → O–Al(iBu)₂* + isobutane), at about 10^4 s⁻¹. Its calculated uptake is within tenfold on the two by all 3 methods. It's over 1 s⁻¹ on both by all 3 methods."}}, "run_times": {"about": "Measured hours of all the calculations that this pair draws on, most of which other records share. A card is a GPU.", "programs": ["dft", "dft", "PET-MAD-S 1.6.0", "dft-python", "simple-dftd3 1.7"], "r²SCAN+rVV10": {"core_hours": 2377.21}, "rev-vdW-DF2": {"core_hours": 210.38}, "optB88-vdW": {"core_hours": 211.94}, "HSE06-D3(BJ)": {"core_hours": 17.8, "card_hours": 0.09}, "ωB97M-V": {"core_hours": 52.71, "card_hours": 0.17}, "searches, and other runs": {"core_hours": 974.09, "card_hours": 0.25}}}